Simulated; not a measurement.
{"formula": "VO", "space_group": "Pmmn", "property": "the paramagnet's gap, local moments and mass enhancement, from its d electrons' repulsion", "method": {"name": "DFT+DMFT, starting from the crystal as relaxed in r²SCAN+U (U = 1 eV on V)", "program": "w2dynamics 1.1.5; Quantum ESPRESSO 7.5; TRIQS 4.0.2", "settings": {"double_counting": "following", "bands": "pbesol", "kelvin": 600, "anion_u": true}, "run_in": "PBEsol+DMFT at 600 K", "by_quantity": ["band gap: PBEsol+DMFT at 600 K, paramagnetic"], "in_general": "Dynamical mean-field theory solves open d shells' density–density repulsion by quantum Monte Carlo, without magnetic order, spin–orbit coupling or correlations between atoms. It starts from DFT, with a fixed U lowering anions' p levels. U is from linear response (±0.5 eV), and J 70% of the atom's. Gaps are mostly within 1 eV of measurement (Fe₂O₃'s is nearly doubled), γ within about threefold. Some Mott insulators stay metallic. This calculation starts from PBEsol's bands. In our tests its gaps on r²SCAN's and PBEsol's bands differed by up to about 0.8 eV, either way. On r²SCAN's its γ was lower in 9 of 10 metals, typically by 15%, and so further below measurement in 8. On r²SCAN's bands over a third of the high-spin oxides of Mn, Fe and Co didn't settle, and so got no values. On PBEsol's, the fluoride MnF₂'s gap is 2 to 4 eV too narrow. Quantum ESPRESSO gives the bands and U. TRIQS gives the orbitals and lattice sums, and w2dynamics the Monte Carlo, which TRIQS repeats. Our own scripts run the loop, fit the self-energy, and derive gaps, masses and γ.", "caveats": ["A broad band may give none, though it holds many states. The gap is found from a self-energy that is continued from imaginary frequencies, so gaps that differ by under about 0.4 eV may differ only by noise.", "Hund's coupling, the double counting and the use of a U on anions were chosen here to suit measured gaps, masses and heat capacities, perhaps including this crystal's.", "Real VO has many of both its V and its O sites empty. This is the ideal structure, with none empty."]}, "notes": ["DFT+DMFT of the paramagnet at 600 K, by w2dynamics and TRIQS on Quantum ESPRESSO's PBEsol bands without spin. The p levels are lowered by a fixed U, from linear response in other compounds: 8 eV on O. The d shells have U from linear response and J at 70% of the free atom's: 5.7 and 0.64 eV for V."], "values": {"paramagnet's_state_by_DMFT_(insulator_semimetal_bad_metal_damped_metal_or_Fermi_liquid)": "insulator", "paramagnet's_gap_by_DMFT_in_eV": 2.4, "magnetic_ions'_share_of_the_states_at_the_poorer_edge_of_the_gap_by_DMFT_taken_as_0_if_there_is_no_gap_or_a_wide_band_sets_it_in_%": 92, "mass_enhancement_by_DMFT": null, "electronic_heat_capacity_coefficient_γ_by_DMFT_per_formula_unit_in_mJ/(mol_K²)": null, "paramagnet's_largest_lasting_local_moment_along_one_axis_by_DMFT_in_μB": 2.9, "largest_instantaneous_local_moment_along_one_axis_by_DMFT_in_μB": 2.94}, "structure": {"origin_choice": 2, "cell": {"a": 3.149, "b": 4.299, "c": 2.958}, "sites": [["V", "2a", 0.25, 0.25, 0.2146], ["O", "2b", 0.25, 0.75, 0.2819]], "relaxed_in": "r²SCAN+U (U = 1 eV on V)", "starting_structure": "a calculated one from the Materials Project"}, "notes_on_the_results": {"notes": ["The paramagnet is an insulator, with a gap of 2.4 eV, where the bands have none. In their nearest 0.5 eV, the main bodies of states are 92% V d on the filled side and 93% V d on the empty one.", "V's d shell holds 3.40 electrons with its share of the bonds (3.55 in the bands), and that number fluctuates by ±0.62. Electrons in each orbital, lowest level first (x lies along a, and z at right angles to a and b): t₂g 1.02; t₂g (dyz) 1.02; t₂g (dxy) 1.03; eg 0.16; eg (dxz) 0.16.", "V's moment is 2.94 μB at any instant, as a root mean square along one axis, and 2.86 μB of that lasts rather than being screened. Its d states peak at about −1.5 and +3.0 eV from the middle of the gap. Peaks that lie over 1 eV away are rough, and may merge. A broad band may give none, though it holds many states. The gap is found from a self-energy that is continued from imaginary frequencies, so gaps that differ by under about 0.4 eV may differ only by noise."]}, "run_times": {"this_calculation": ["Quantum ESPRESSO, DFPT@PBEsol linear-response Hubbard U with its ground state (4 atoms, 1 perturbed atom, coarse k- and q-meshes): 1.9 min on 16 vCPUs (Intel Xeon)."]}}